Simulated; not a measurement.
{"formula": "GaRhMoO6", "space_group": "P4_2nm", "property": "Bader charges", "method": {"name": "r²SCAN, with Bader's analysis of the density", "program": "our DFT code", "known_error": "In our tests on over 100 crystals, our DFT code's and VASP's mean charges of an element differed by 0.01 e in the median, and by about 0.3 e at most, in perchlorates, where our DFT code's match a calculation with all the electrons."}, "notes": ["A Bader charge is not an oxidation state: in a salt it's usually smaller, and in an alloy it also counts how the atoms share the space.", "Our own script averages the atoms' charges, and gives any maximum of the density on a bond between two like atoms of a non-metal or metalloid to those atoms."], "caution": "The crystal's structure or ground state is in some doubt; see the notes after the results.", "values": {"mean_charges_e": {"Ga": 2.05, "Rh": 1.52, "Mo": 2.85, "O": -1.07}, "mean_basin_volumes_Å3": {"Ga": 6.8, "Rh": 11.5, "Mo": 8.6, "O": 11.3}}, "structure": {"cell": {"a": 4.612, "c": 8.906}, "sites": [["Ga", "2a", 0, 0, 0], ["Rh", "2a", 0, 0, 0.3326], ["Mo", "2a", 0, 0, 0.6619], ["O", "4c", 0.1915, 0.1915, 0.8259], ["O", "4c", 0.1996, 0.1996, 0.1626], ["O", "4c", 0.2024, 0.2024, 0.5092]], "relaxed_in": "r²SCAN", "starting_structure": "a calculated one from the Alexandria database"}, "ground_state": {"method": "r²SCAN", "program": "our DFT code", "energy_above_hull_meV_per_atom": 43, "magnetic_order": "none"}, "notes_on_the_results": {"notes": ["The remaining notes are on the crystal's structure and ground state.", "In r²SCAN, a gap as narrow as this crystal's is often half the real one, or less."]}, "run_times": {"this_property": ["Our DFT code, r²SCAN single point with Bader charges (18 atoms, 192 k-points): 28 s on 4 vCPUs (AMD EPYC)."]}}